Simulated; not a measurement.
{"formula": "Hf4Rh7Si6", "space_group": "Im-3m", "property": "relaxed structure and formation energy", "method": {"name": "r²SCAN", "program": "dft", "known_error": "On alloys and other crystals with few anions or none in our tests, it missed measured formation enthalpies by 0.05 eV per atom and volumes by 1.5% on average. Its competing phases and elements may have used any of our builds. Put on one zero, their energies agreed within 0.13 meV per atom in nine of ten, but about one magnetic run in fifty ended in another state."}, "notes": ["A learned potential took the relaxation's first steps, and DFT finished it. No distortion of lower symmetry was looked for, except any that an order of spins or orbitals brings, so the crystal may be unstable against one.", "The values with spin–orbit coupling rest on a further run, with no atom moved. All the others leave it out.", "The hull is built from a list of measured and predicted phases of these elements, in the same method. Most of those were relaxed by a learned potential and then loosely by DFT, which in a few left the potential's cell as it was.", "In our tests the cohesive energies of 22 transition metals missed by 0.4 eV per atom on average, and a compound carries its elements' errors in proportion.", "The states at the Fermi level are averaged over about 0.1 eV.", "A label such as Rh1 counts that element's sites, in the structure's order.", "The formation energy is relative to hcp Hf, fcc Rh and diamond Si.", "Our list of phases has no other structure of this formula, so none was compared."], "structure": {"cell": {"a": 7.995}, "sites": [["Hf", "8c", 0.25, 0.25, 0.25], ["Rh", "2a", 0, 0, 0], ["Rh", "12d", 0.25, 0, 0.5], ["Si", "12e", 0.3199, 0, 0]], "relaxed_in": "r²SCAN", "before_relaxation": {"source": "a calculated one from the Alexandria database", "space_group": "Im-3m", "cell": {"a": 8.04}, "sites": [["Hf", "8c", 0.25, 0.25, 0.25], ["Rh", "2a", 0, 0, 0], ["Rh", "12d", 0.25, 0, 0.5], ["Si", "12e", 0.3182, 0, 0]]}}, "values": {"formation_energy_eV_per_atom": -1.049, "energy_above_hull_meV_per_atom": 0, "cohesive_energy_eV_per_atom": 6.43, "band_gap_eV": 0.0, "states_at_fermi_level_per_eV_per_atom": 0.31, "unenhanced_sommerfeld_coefficient_mJ_per_K2_per_mol_of_atoms": 0.73, "density_g_per_cm3": 10.41, "volume_Å3_per_atom": 15.03, "magnetic_order": "none", "formation_energy_with_spin_orbit_eV_per_atom": -1.047, "band_gap_with_spin_orbit_eV": 0.0, "states_at_fermi_level_with_spin_orbit_per_eV_per_atom": 0.31, "dimensions_of_bonding": 3, "is_polar": false, "nearest_neighbours_Å": {"Rh–Si": 2.46, "Hf–Rh": 2.83}, "neighbours": {"Hf": "8 Rh (6 at 2.83 and 2 at 3.46 Å) and 6 Si at 2.88 Å", "Rh1": "6 Si at 2.56 Å and 8 Hf at 3.46 Å", "Rh2": "4 Si at 2.46 Å, 4 Hf at 2.83 Å and 4 Rh at 2.83 Å [distorted cuboctahedron]", "Si": "5 Rh (4 at 2.46 and 1 at 2.56 Å), 1 Si at 2.88 Å and 4 Hf at 2.88 Å"}, "shortest_distances_of_other_pairs_Å": {"Hf–Hf": 4.0}, "lowest_mixture_of_other_formulas": [{"formula": "HfRhSi", "space_group": "Pnma", "share_of_atoms": 0.618, "formation_energy_eV_per_atom": -1.12, "structure_is_from": "the Materials Project"}, {"formula": "HfRh6Si4", "space_group": "P-6m2", "share_of_atoms": 0.324, "formation_energy_eV_per_atom": -0.944, "structure_is_from": "Alexandria"}, {"formula": "RhSi", "space_group": "Pnma", "share_of_atoms": 0.059, "formation_energy_eV_per_atom": -0.846, "structure_is_from": "the Materials Project"}], "energy_above_that_mixture_meV_per_atom": -2}, "notes_on_the_results": {"notes": ["The relaxed crystal is itself among the listed phases, one from Alexandria.", "No lower state came from starting with parallel spins."]}, "run_times": {"relaxation_and_ground_state": ["The learned potential PET-MAD, first guess at the structure, which DFT may not use (17 atoms): 14 s on 4 vCPUs (AMD EPYC).", "r²SCAN single point, 5 runs (17 atoms): from 9 s (5×5×5 k-mesh, light settings) to 14 s (5×5×5 k-mesh, spin-polarised, light settings) on 4 vCPUs (AMD EPYC), summing to 65 s.", "r²SCAN relaxation (17 atoms, 6×6×6 k-mesh, 5 steps): 11 s on 16 vCPUs (AMD EPYC).", "r²SCAN single point with band energies (17 atoms, 6×6×6 k-mesh, bands at 50 k-points): 9 s on 16 vCPUs (AMD EPYC).", "r²SCAN single point with density of states (17 atoms, 5×5×5 k-mesh, 10×10×10 k-mesh for the density of states): 8 s on 16 vCPUs (AMD EPYC).", "r²SCAN+SOC single point with density of states (17 atoms, 5×5×5 k-mesh, 10×10×10 k-mesh for the density of states): 26 s on 16 vCPUs (AMD EPYC).", "Together these used 20 vCPU-minutes."]}}